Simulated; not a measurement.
{"formula": "FeTiF6", "space_group": "Immm", "property": "refractive index and optical absorption", "method": {"name": "r²SCAN+U by independent particles, moved to HSE06's gap, without excitons, local fields, phonons or spin–orbit coupling", "program": "dft", "known_error": "We have no test on magnets, and in our tests on 54 other crystals with direct gaps over 1.2 eV, it missed the refractive index measured below the gap by 3% on average."}, "notes": ["In a magnet one shift for all transitions is crude, and those within an ion's own shell, which colour many such crystals, are missing.", "The onsets share the error of HSE06's gap. In our tests on 44 magnetic insulators of 3d metals, HSE06 missed the measured gap, mostly an edge of absorption, by 0.7 eV on average, and was usually too wide.", "The remaining notes are on the crystal's structure and ground state.", "In our tests on five chlorides and bromides, the gap in r²SCAN with a U was up to 1.5 eV too narrow. We have tested no fluoride, whose gap may be several eV too narrow.", "r²SCAN+U can choose the wrong magnetic order, or give one to a crystal that really has none.", "With a U, an order of the d orbitals can distort a crystal far more than it really does."], "caution": "Some of these results are doubtful; see the notes after them.", "structure": {"cell": {"a": 5.475, "b": 5.612, "c": 7.887}, "sites": [["Fe", "2a", 0, 0, 0], ["Ti", "2c", 0.5, 0.5, 0], ["F", "4i", 0, 0, 0.2633], ["F", "8n", 0.2578, 0.2634, 0]], "relaxed_in": "r²SCAN+U (U = 2.5 eV on Fe and 1.4 eV on Ti)", "starting_structure": "a guess, made by putting other elements into a known structure and scaling its cell"}, "values": {"refractive_index_at_long_wavelengths": 1.6, "electronic_permittivity": 2.57, "refractive_index_at_589_nm": 1.84, "refractive_index_at_589_nm_by_polarisation": {"along a": 1.79, "along b": 1.76, "along c": 1.98}, "birefringence_at_long_wavelengths": 0.058, "birefringence_at_589_nm": 0.218, "abbe_number": null, "onset_of_direct_absorption_at_1_per_μm_eV": 2.24, "onset_above_band_gap_eV": 0.1, "onset_of_direct_absorption_at_10_per_μm_eV": 2.31, "direct_absorption_at_589_nm_per_μm": 0, "efficiency_of_an_ideal_solar_cell_0.5_μm_thick_by_direct_absorption_percent": 7.5}, "ground_state": {"method": "r²SCAN+U", "program": "dft", "energy_above_hull_meV_per_atom": 7, "magnetic_order": "antiferromagnetic"}, "notes_on_the_results": {"notes": ["Every transition is moved up by 0.65 eV, which makes the least direct gap 2.16 eV, as in HSE06. That is also its band gap, to within 0.02 eV.", "The transition across r²SCAN+U's least direct gap is forbidden or nearly so: its Kane energy 2|p|²/m is under 0.01 eV. No transition at that point up to 3.0 eV higher has a mean Kane energy of 1 eV.", "The polarisations' onsets lie close together: their spread, from where one reaches 1 per μm to where all do, is 0.08 eV.", "Up to 9 eV, the mean ε₂, smoothed by 0.1 eV, has peaks of 2.8 at 2.4 eV, 0.70 at 4.7 eV, 0.76 at 6.0 eV and 6.3 at 6.9 eV.", "The mean index doesn't rise from 656 nm to 486, where it is 1.73 and 0.66, so it has no Abbe number.", "Sunlight (AM1.5G) offers 11.6 mA/cm² above the band gap of 2.14 eV, of which a film 500 nm thick on a mirror, with no reflection at its front, absorbs 4.5. With only the radiative loss of a perfect absorber with that gap, a film's efficiency would be 7.5%.", "The order of its spins splits polarisations that the given structure makes alike, so the spread of the onsets is unsure, and the birefringence may owe something to that order.", "The remaining notes are on the crystal's structure and ground state.", "The crystal's relaxation began in space group Fm-3m with 8 atoms in the primitive cell, and didn't keep that symmetry.", "The crystal lies 7 meV per atom above another structure of this formula, one from our own calculations in space group P-1."]}, "run_times": {"this_property": ["HSE06 single point with band energies (16 atoms, 30 k-points, bands at 6 k-points, spin-polarised): 50 s on 16 vCPUs (Intel Xeon).", "r²SCAN+U single point with independent-particle optics (16 atoms, 192 k-points, 141 bands, k·p interpolation between the k-points, spin-polarised): 55 s on 16 vCPUs (AMD EPYC).", "r²SCAN+U single point with independent-particle optics (16 atoms, 192 k-points, 1 k-point for the optics, 44 empty bands, spin-polarised): 43 s on 16 vCPUs (AMD EPYC).", "Together these used 39 vCPU-minutes."]}}